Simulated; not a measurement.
{"property": "how strain changes a hop's barrier", "host": "fluorite-type CoSi2", "formula": "CoSi2", "defect": "Ge on a site of Si paired with a vacancy of Si", "symbol": "Ge_Si–v_Si", "method": "Plane-wave PAW DFT, in a supercell of 96 sites with 5×5×5 k-points, Methfessel–Paxton smearing of 0.2 eV and the defect's own symmetry, at 0 K and without vibrations, dispersion or spin–orbit coupling. The starts are the lowest form and the highest saddle of the lowest path for long-range travel that a search with elastic bands had found in r²SCAN, without strain and with an older build. That path keeps the vacancy within 3.8 Å of the guest. PBEsol relaxed the atoms to 0.005 eV/Å without strain, and to 0.01 at each strain of the series. The saddle, to twice those forces, came from a minimum-mode search on 2×2×2 k-points that tested its curvature and order once but not its ends, and was mostly followed by relaxations across that mode and our own Newton steps along it. r²SCAN and RPBE each moved the atoms again, without strain. Each method has its own lattice and elastic constants, and its cutoff's middle is 390 eV in PBEsol, 570 eV in r²SCAN and 390 eV in RPBE. Each relaxed cell was searched for lower electronic states of that symmetry. A strained one starts from the unstrained structure and magnetic order, so another form may come lower under strain. Dipoles come from the stress less the perfect supercell's, averaged over the defect's own symmetry.", "known_error": "This kind missed its check against measurements. The main methods missed five measured migration volumes, all small and four of them in metals, by 93% of their mean size on average, and one in its sign. PBEsol came within 15% on average of ten activation volumes of diffusion in Cu, Ag, Au and Al, but those are mostly the vacancy's formation. Five interstitials' anisotropies at rest in bcc metals came within 4% on average, though four were measured only as one range. No compound or saddle's anisotropy was checked. The k-mesh suits the barrier and the migration volume, in which its error mostly cancels, but is coarse for each state's own relaxation volume and dipole. ", "definitions": "Strain and stress are positive in tension. The conventional cell's a lies along x and its b in the plane of x and y, and tensors are listed as xx, yy, zz, yz, xz and xy. The elastic dipole is minus the formation energy's slope in the strain, with the atoms' chemical potentials fixed. The relaxation volume is that energy's slope in the pressure, where 1 Å³ is 6.24 meV/GPa. It's the crystal's change of volume at a fixed number of sites. An atom's listed neighbours are only its nearest, and may leave out bonds that are over about a tenth longer. So these volumes and the series leave out the new site that a vacancy's atom may take elsewhere, which its formation volume and enthalpy would include. The barrier is the saddle's energy over the lowest form's, which needn't lie beside it, and leaves out the defect's formation. The migration dipole is the saddle's less the mean over the lowest form's orientations, and a positive migration volume means that pressure raises the barrier. Under biaxial strain the crystal is a film on the named plane with a free face, and under uniaxial stress a bar along the named direction with free sides, both by linear elasticity. Slopes are for the printed orientation under each equivalent plane or direction. The series takes at each sign the one that lowers the energy most, as if the defect could turn, and does so for the form and the saddle separately, so it gives the easiest copy of this hop, which needn't be enough for long-range travel. The barrier's slopes hold only while a strain splits the lowest form's orientations by less than kT.", "notes": ["Another form lay within 0.15 eV of the lowest, and could fall below it under strain."], "host_crystal": {"space_group": "Fm-3m", "a_b_c_Å": {"PBEsol": [5.312, 5.312, 5.312], "r²SCAN": [5.315, 5.315, 5.315], "RPBE": [5.391, 5.391, 5.391]}, "volume_per_atom_Å3": {"PBEsol": 12.49, "r²SCAN": 12.51, "RPBE": 13.05}, "bulk_modulus_GPa": {"PBEsol": 194, "r²SCAN": 197, "RPBE": 171}, "elastic_constants_in_PBEsol_GPa": {"C11": 263, "C12": 160, "C44": 96}}, "lowest_form": {"structure_in_PBEsol": {"point_group_within_0.04_Å": "mm2", "in_words": "One Ge has 4 Co at 2.31 to 2.35 Å, and lies on a site of Si, which in the perfect crystal has 4 neighbours at a mean 2.30 Å. A site of Si, which in the perfect crystal has 4 neighbours at a mean 2.30 Å, is empty, with 4 Co at 2.15 to 2.22 Å from its middle.", "nearest_atoms_Å": ["Ge 0.00 0.00 -1.32", "Co 1.24 1.24 2.56", "Co -1.24 -1.24 2.56", "Co -1.30 1.30 0.08", "Co 1.30 -1.30 0.08", "Co -1.35 -1.35 -2.68", "Co 1.35 1.35 -2.68"]}, "Bader_charges_and_volumes_in_PBEsol": "Ge +0.18 e and 14.9 Å³; the perfect host's Co -1.17 e and 13.5 Å³; the perfect host's Si +0.58 e and 12.0 Å³", "elastic_dipole_eV": {"PBEsol": [-2.1, -2.1, -3.3, 0.0, 0.0, -1.1], "r²SCAN": [-1.9, -1.9, -3.0, 0.0, 0.0, -1.0], "RPBE": [-0.7, -0.7, -2.0, 0.0, 0.0, -1.1]}, "relaxation_volume_Å3": {"PBEsol": -2.1, "r²SCAN": -1.8, "RPBE": -1.1}}, "saddle": {"structure_in_PBEsol": {"point_group_within_0.04_Å": "1", "in_words": "One Ge has 4 Co at 2.33 to 2.37 Å, and lies on a site of Si, which in the perfect crystal has 4 neighbours at a mean 2.30 Å. One Si lies between the sites, with 2 Co at 2.12 to 2.13 Å. A site of Si, which in the perfect crystal has 4 neighbours at a mean 2.30 Å, is empty, with 1 Co at 1.98 Å, 1 Co at 2.14 Å and 2 Co at 2.43 to 2.45 Å from its middle. A site of Si, which in the perfect crystal has 4 neighbours at a mean 2.30 Å, is empty, with 1 Co at 1.99 Å, 1 Co at 2.22 Å and 2 Co at 2.42 to 2.51 Å from its middle. The host's other largest moves are Co by 0.34 Å and Co by 0.32 Å.", "nearest_atoms_Å": ["Ge 0.98 -2.05 -0.07", "Si -0.32 0.91 0.27", "Co -2.73 1.74 1.09", "Co 2.07 1.76 1.08", "Co -0.30 2.00 -1.56", "Co -0.41 -0.89 1.39", "Co -2.90 -0.67 -1.33", "Co 2.30 -0.66 -1.40", "Co -0.35 -3.44 -1.45", "Co 2.38 -3.42 1.26"]}, "Bader_charges_and_volumes_in_PBEsol": "Ge +0.20 e and 14.8 Å³; Si +0.73 e and 13.7 Å³", "elastic_dipole_eV": {"PBEsol": [-3.7, 1.5, 2.8, -8.6, -1.7, 0.8], "r²SCAN": [-3.8, 2.5, 3.8, -8.8, -1.7, 0.9], "RPBE": [-2.8, 2.7, 4.1, -7.6, -1.7, 0.9]}, "relaxation_volume_Å3": {"PBEsol": 0.2, "r²SCAN": 0.7, "RPBE": 1.2}}, "hop": {"largest_moves_between_its_ends": "Si by (-2.8, 0.0, 0.0) Å", "barrier_eV": {"PBEsol": 1.71, "r²SCAN": 1.91, "RPBE": 1.61}, "migration_dipole_eV": {"PBEsol": [-1.2, 4.0, 5.3, -8.6, -1.7, 0.8], "r²SCAN": [-1.5, 4.7, 6.0, -8.8, -1.7, 0.9], "RPBE": [-1.7, 3.8, 5.2, -7.6, -1.7, 0.9]}, "migration_volume_Å3": {"PBEsol": 2.2, "r²SCAN": 2.5, "RPBE": 2.3}, "slopes_of_the_barrier": {"meV_per_%_of_biaxial_strain": {"(0 0 1)": {"PBEsol": 37, "r²SCAN": 41, "RPBE": 44}, "(0 1 0)": {"PBEsol": 8, "r²SCAN": 12, "RPBE": 12}, "(1 0 0)": {"PBEsol": -108, "r²SCAN": -126, "RPBE": -111}}, "meV_per_%_of_strain_under_uniaxial_stress": {"[1 0 0]": {"PBEsol": 47, "r²SCAN": 56, "RPBE": 51}, "[0 1 0]": {"PBEsol": -24, "r²SCAN": -30, "RPBE": -24}, "[0 0 1]": {"PBEsol": -42, "r²SCAN": -48, "RPBE": -44}}}, "classical_rates_with_an_assumed_prefactor_of_1e13_per_s": {"at_400_°C": {"log10_of_hops_per_s": {"PBEsol": 0.2, "r²SCAN": -1.3, "RPBE": 0.9}, "factor_at_1_GPa_of_pressure": {"PBEsol": 0.79, "r²SCAN": 0.76, "RPBE": 0.78}, "range_of_the_methods_in_decades": 2.2}}}, "agreement_of_the_methods": "Each of the defect's volumes and slopes has 3 methods. Of the 9 that aren't close to zero, they agree on every sign, and their range is a median 16% of the largest size.", "series_in_PBEsol": {"hydrostatic_pressure": {"volume_change_%": [-1.5, 0.0, 1.5], "pressure_GPa": [3.02, 0.0, -2.81], "lowest_form": {"mean_distance_from_Ge_to_its_4_nearest_Co_Å": [2.318, 2.332, 2.347], "mean_distance_from_an_empty_site_of_Si_to_its_neighbours_Å": [2.156, 2.187, 2.219]}, "saddle": {"mean_distance_from_Ge_to_its_4_nearest_Co_Å": [2.335, 2.349, 2.363], "mean_distance_from_an_empty_site_of_Si_to_its_neighbours_less_any_that_has_left_its_site_Å": [2.242, 2.268, 2.297]}, "barrier_eV": [1.746, 1.707, 1.666]}, "biaxial_strain_on_(0 0 1)_unless_another_is_named": {"strain_%": [-2.0, -1.0, 0.0, 1.0, 2.0], "stress_GPa": [-4.57, -2.27, 0.0, 2.28, 4.63], "volume_change_per_unit_strain": 0.78, "lowest_form": {"plane": ["(0 1 0)", "(0 1 0)", null, "(0 0 1)", "(0 0 1)"], "mean_distance_from_Ge_to_its_4_nearest_Co_Å": [2.319, 2.325, 2.332, 2.341, 2.35], "mean_distance_from_an_empty_site_of_Si_to_its_neighbours_Å": [2.16, 2.173, 2.187, 2.206, 2.225]}, "saddle": {"plane": ["(0 0 1)", "(0 0 1)", null, "(1 0 0)", "(1 0 0)"], "mean_distance_from_Ge_to_its_4_nearest_Co_Å": [2.337, 2.343, 2.349, 2.355, 2.361], "mean_distance_from_an_empty_site_of_Si_to_its_neighbours_less_any_that_has_left_its_site_Å": [2.226, 2.245, 2.268, 2.266, 2.266]}, "barrier_eV": [1.604, 1.667, 1.707, 1.609, 1.502]}, "uniaxial_stress_along_[1 0 0]_unless_another_is_named": {"strain_%": [-1.0, 0.0, 1.0], "stress_GPa": [-1.47, 0.0, 1.36], "volume_change_per_unit_strain": 0.24, "lowest_form": {"direction": ["[0 0 1]", null, "[1 0 0]"], "mean_distance_from_Ge_to_its_4_nearest_Co_Å": [2.331, 2.332, 2.335], "mean_distance_from_an_empty_site_of_Si_to_its_neighbours_Å": [2.185, 2.187, 2.192]}, "saddle": {"direction": ["[1 0 0]", null, "[0 0 1]"], "mean_distance_from_Ge_to_its_4_nearest_Co_Å": [2.346, 2.349, 2.352], "mean_distance_from_an_empty_site_of_Si_to_its_neighbours_less_any_that_has_left_its_site_Å": [2.255, 2.268, 2.267]}, "barrier_eV": [1.665, 1.707, 1.667]}}, "run_times": ["PBEsol relaxation and search for lower states of the perfect supercell, in the DFT code (96 atoms): 67 s on 16 vCPUs (AMD EPYC).", "PBEsol relaxation and search for lower states, in the DFT code (95 atoms): 380 s on 16 vCPUs (AMD EPYC).", "PBEsol relaxations and searches for lower states under strain of the perfect supercell, in the DFT code, 6 runs (96 atoms): 113 to 405 s each on 16 vCPUs (AMD EPYC).", "PBEsol relaxations and searches for lower states under strain, in the DFT code, 3 runs (95 atoms): 571 to 1,410 s each on 16 vCPUs (AMD EPYC).", "PBEsol saddle search, in the DFT code (95 atoms): 417 s on 16 vCPUs (AMD EPYC).", "PBEsol saddle search and search for lower states, in the DFT code, in which at least one calculation stopped for want of memory (95 atoms): 2,906 s on 16 vCPUs (AMD EPYC).", "PBEsol saddle search and search for lower states, in the DFT code (95 atoms): 2,189 s on 32 vCPUs (AMD EPYC).", "PBEsol saddle searches and searches for lower states under strain, in the DFT code, in which at least one calculation stopped for want of memory, 3 runs (95 atoms): 474 to 569 s each on 16 vCPUs (AMD EPYC).", "PBEsol saddle searches and searches for lower states under strain, in the DFT code, 3 runs (95 atoms): 722 to 1,754 s each on 32 vCPUs (AMD EPYC).", "r²SCAN relaxation and search for lower states of the perfect supercell, in the DFT code (96 atoms): 124 s on 16 vCPUs (AMD EPYC).", "r²SCAN relaxation and search for lower states, in the DFT code (95 atoms): 825 s on 16 vCPUs (AMD EPYC).", "r²SCAN saddle search and search for lower states, in the DFT code, in which at least one calculation stopped for want of memory (95 atoms): 954 s on 16 vCPUs (AMD EPYC).", "r²SCAN saddle search and search for lower states, in the DFT code (95 atoms): 1,051 s on 32 vCPUs (AMD EPYC).", "RPBE relaxation and search for lower states of the perfect supercell, in the DFT code (96 atoms): 47 s on 16 vCPUs (AMD EPYC).", "RPBE relaxation and search for lower states, in the DFT code (95 atoms): 317 s on 16 vCPUs (AMD EPYC).", "RPBE saddle search and search for lower states, in the DFT code, in which at least one calculation stopped for want of memory (95 atoms): 536 s on 16 vCPUs (AMD EPYC).", "RPBE saddle search and search for lower states, in the DFT code (95 atoms): 675 s on 32 vCPUs (AMD EPYC)."]}